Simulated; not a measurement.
{"series": "A vacancy on P's site in AlP, at each charge, as a scatterer of heat", "what_changes": "the charge", "about": "These values are gathered from the members' own records, and the series may have further members that aren't given here. A pair of members is compared in the methods that have both. The methods disagree on it if two put it in opposite orders, each by more than any stated margin, and it's otherwise too close to tell if one is within that margin. Signs are counted likewise. A percentage is null where the mean size is within the margin. Agreement between methods doesn't show that they're right.", "quantities": [{"quantity": "the thermal resistivity that 1e20 defects per cm³ add at 300 K, in m K/kW", "methods_and_checks": ["Each value is from VASP's force constants in that method, our T-matrix for one defect, and phono3py's Boltzmann equation, with our own sum over the three lowest branches. HSE06 and PBEsol take part of their force constants from r²SCAN, so the three aren't independent. Scattering by free carriers is left out, and for dopants that give them the measured added resistivity is typically four times r²SCAN's. For other impurities r²SCAN's is typically off by a factor of 1.6, either way. Both missed our pass mark of 1.5. Defects nearly always lower the conductivity, so the tally of signs says little here."], "members": [{"member": "a charge of +3", "r²SCAN": 17.2, "HSE06": 17.2, "PBEsol": 18.5}, {"member": "a charge of +1", "note": "It's rough in every method, for a reason that its own record gives.", "r²SCAN": 18.0, "HSE06": 18.7, "PBEsol": 20.9}], "agreement": {"all methods": {"on_each_member's_sign": {"agree": 2, "disagree": 0}, "on_each_pair's_order": {"agree": 1, "disagree": 0}}, "HSE06 against r²SCAN": {"on_each_member's_sign": {"agree": 2, "disagree": 0}, "on_each_pair's_order": {"agree": 1, "disagree": 0}, "mean_difference": 0.35, "mean_absolute_difference_as_percent_of_the_mean_size": 2.0, "mean_absolute_difference_in_changes_between_members_as_percent_of_their_mean_size": 87.5}, "PBEsol against r²SCAN": {"on_each_member's_sign": {"agree": 2, "disagree": 0}, "on_each_pair's_order": {"agree": 1, "disagree": 0}, "mean_difference": 2.1, "mean_absolute_difference_as_percent_of_the_mean_size": 11.9, "mean_absolute_difference_in_changes_between_members_as_percent_of_their_mean_size": 200.0}}}, {"quantity": "the fall in the conductivity, as a mean over directions, at 300 K with 1e20 defects per cm³, in per cent", "methods_and_checks": ["Each value is from VASP's force constants in that method, our T-matrix for one defect, and phono3py's Boltzmann equation, with our own sum over the three lowest branches. HSE06 and PBEsol take part of their force constants from r²SCAN, so the three aren't independent. Scattering by free carriers is left out, and for dopants that give them the measured added resistivity is typically four times r²SCAN's. For other impurities r²SCAN's is typically off by a factor of 1.6, either way. Both missed our pass mark of 1.5. Defects nearly always lower the conductivity, so the tally of signs says little here."], "members": [{"member": "a charge of +3", "r²SCAN": 64.9, "HSE06": 64.8, "PBEsol": 61.0}, {"member": "a charge of +1", "note": "It's rough in every method, for a reason that its own record gives.", "r²SCAN": 65.9, "HSE06": 66.6, "PBEsol": 63.8}], "agreement": {"margin": 1.0, "all methods": {"on_each_member's_sign": {"agree": 2, "disagree": 0}, "on_each_pair's_order": {"agree": 0, "disagree": 0, "too_close_to_tell": 1}}, "HSE06 against r²SCAN": {"on_each_member's_sign": {"agree": 2, "disagree": 0}, "on_each_pair's_order": {"agree": 0, "disagree": 0, "too_close_to_tell": 1}, "mean_difference": 0.3, "mean_absolute_difference_as_percent_of_the_mean_size": 0.6, "mean_absolute_difference_in_changes_between_members_as_percent_of_their_mean_size": null}, "PBEsol against r²SCAN": {"on_each_member's_sign": {"agree": 2, "disagree": 0}, "on_each_pair's_order": {"agree": 0, "disagree": 0, "too_close_to_tell": 1}, "mean_difference": -3.0, "mean_absolute_difference_as_percent_of_the_mean_size": 4.6, "mean_absolute_difference_in_changes_between_members_as_percent_of_their_mean_size": null}}}]}